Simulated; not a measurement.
{"formula": "Li4HgCl6", "space_group": "Cm", "property": "Bader charges", "method": {"name": "r²SCAN+rVV10, with Bader's analysis of the density", "program": "our DFT code", "known_error": "In our tests on over 100 crystals, our DFT code's and VASP's mean charges of an element differed by 0.01 e in the median, and by about 0.3 e at most, in perchlorates, where our DFT code's match a calculation with all the electrons."}, "notes": ["Sites are numbered by element in the order of the structure's list, and are given only where an element's atoms differ by 0.05 e or more.", "A Bader charge is not an oxidation state: in a salt it's usually smaller, and in an alloy it also counts how the atoms share the space.", "Our own script averages the atoms' charges, and gives any maximum of the density on a bond between two like atoms of a non-metal or metalloid to those atoms.", "The values leave out spin–orbit coupling.", "The remaining notes are on the crystal's structure and ground state.", "The gap of a halide in r²SCAN+rVV10 is typically 25 to 35% too narrow, by our tests."], "values": {"mean_charges_e": {"Li": 0.92, "Hg": 0.94, "Cl": -0.77}, "charges_of_unlike_sites_e": {"Cl1": -0.9, "Cl2": -0.68, "Cl3": -0.76, "Cl4": -0.73, "Cl5": -0.71, "Cl6": -0.83}, "mean_basin_volumes_Å3": {"Li": 3.7, "Hg": 18.7, "Cl": 29.8}}, "structure": {"cell": {"a": 11.666, "b": 5.273, "c": 7.34, "beta": 109.81}, "sites": [["Li", "2a", 0, 0, 0], ["Li", "2a", 0.0109, 0, 0.4659], ["Li", "2a", 0.3372, 0, 0.6229], ["Li", "2a", 0.6716, 0, 0.3046], ["Hg", "2a", 0.6725, 0, 0.8235], ["Cl", "2a", 0.1651, 0, 0.3122], ["Cl", "2a", 0.1695, 0, 0.7952], ["Cl", "2a", 0.4981, 0, 0.9788], ["Cl", "2a", 0.508, 0, 0.4798], ["Cl", "2a", 0.8394, 0, 0.1525], ["Cl", "2a", 0.8464, 0, 0.6392]], "relaxed_in": "r²SCAN+rVV10", "starting_structure": "a calculated one from the Alexandria database"}, "ground_state": {"method": "r²SCAN+rVV10", "program": "our DFT code", "energy_above_hull_meV_per_atom": 40, "magnetic_order": "none"}, "notes_on_the_results": {"notes": ["The remaining notes are on the crystal's structure and ground state.", "The crystal's relaxation began in space group Cc with 22 atoms in the primitive cell, and ended within 0.03 Å of the higher symmetry of space group Cm."]}, "run_times": {"this_property": ["Our DFT code, r²SCAN+rVV10 single point with Bader charges (11 atoms, 200 k-points): 13 s on 16 vCPUs (Intel Xeon)."]}}